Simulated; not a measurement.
{"formula": "C10H10LiNO3", "space_group": "C2", "property": "dielectric response", "method": {"name": "r²SCAN perturbation theory for the field, and r²SCAN+rVV10 finite displacements for the vibrations, at 0 K", "program": "dft"}, "notes": ["Harmonic stretches of bonds to H lie several per cent above the real ones.", "Any group that turns in the real crystal, and would add to the static permittivity, is held here in one orientation.", "The indices and the reflectance, at normal incidence, hold well below the gap and above the vibrations, and the polarisability is by Clausius and Mossotti's relation. A single permittivity is a mean over directions, and the single index and the reflectance follow from the mean electronic permittivity. The principal indices are listed lowest first, and the birefringence is their spread.", "Tensors have x along a and y in the plane of a and b, and a Born tensor is that of the atom at its site's listed position, with a row for each direction of the field. An element's sites are numbered in the structure's order.", "The listed frequencies are harmonic, at Γ and transverse, with each degenerate set given once. Stability away from Γ wasn't calculated.", "The static permittivity is for a cell that keeps its shape, so it leaves out any part from a piezoelectric strain.", "The remaining notes are on the crystal's structure and ground state.", "The gap in r²SCAN+rVV10 is typically 20 to 30% too narrow, by our tests."], "caution": "Some of these results are doubtful; see the notes after them.", "structure": {"cell": {"a": 14.362, "b": 5.045, "c": 13.557, "beta": 112.73}, "sites": [["Li", "4c", 0.1913, 0.0058, 0.01], ["C", "4c", 0.0045, 0.2224, 0.7492], ["C", "4c", 0.0043, 0.3752, 0.1583], ["C", "4c", 0.0959, 0.5121, 0.9105], ["C", "4c", 0.127, 0.7083, 0.626], ["C", "4c", 0.1297, 0.524, 0.549], ["C", "4c", 0.154, 0.6041, 0.2873], ["C", "4c", 0.1943, 0.6949, 0.7305], ["C", "4c", 0.2018, 0.3278, 0.5792], ["C", "4c", 0.2271, 0.8093, 0.3145], ["C", "4c", 0.2297, 0.9953, 0.2347], ["O", "4c", 0.0952, 0.7571, 0.9217], ["O", "4c", 0.166, 0.9824, 0.138], ["O", "4c", 0.1716, 0.3619, 0.9506], ["N", "4c", 0.0844, 0.5733, 0.1921], ["H", "4c", 0.0219, 0.2341, 0.1064], ["H", "4c", 0.0239, 0.3532, 0.6958], ["H", "4c", 0.0637, 0.0756, 0.7824], ["H", "4c", 0.0652, 0.1162, 0.2963], ["H", "4c", 0.0709, 0.8655, 0.6022], ["H", "4c", 0.075, 0.5366, 0.4675], ["H", "4c", 0.0871, 0.7145, 0.1378], ["H", "4c", 0.1556, 0.4659, 0.3493], ["H", "4c", 0.1926, 0.8372, 0.7898], ["H", "4c", 0.2055, 0.1828, 0.5214]], "relaxed_in": "r²SCAN+rVV10", "starting_structure": "a measured one from the Crystallography Open Database"}, "values": {"static_permittivity": 3.73, "electronic_permittivity": 2.9, "ionic_permittivity": 0.83, "refractive_index": 1.7, "principal_refractive_indices": [1.564, 1.741, 1.799], "birefringence": 0.235, "reflectance_below_the_gap": 0.068, "electronic_polarisability_Å3_per_formula_unit": 21.0, "static_permittivity_tensor": [[3.71, 0, 0.33], [0, 3.87, 0], [0.33, 0, 3.62]], "electronic_permittivity_tensor": [[2.8, 0, 0.39], [0, 3.03, 0], [0.39, 0, 2.88]], "born_charges_e": [{"site": "Li", "mean": 1.23, "tensor": [[1.1, -0.14, 0.11], [0.13, 1.12, -0.05], [0.01, -0.13, 1.48]]}, {"site": "C1", "mean": -0.06, "tensor": [[-0.14, 0.16, -0.02], [0.11, -0.06, 0.01], [-0.15, 0.09, 0.01]]}, {"site": "C2", "mean": 0.3, "tensor": [[0.4, 0.57, -0.23], [0.5, 0.43, 0.06], [-0.08, 0.35, 0.08]]}, {"site": "C3", "mean": 1.77, "tensor": [[1.71, -0.32, 1.03], [-0.61, 2.39, -0.11], [1.1, 0.11, 1.19]]}, {"site": "C4", "mean": 0.2, "tensor": [[-0.08, -0.33, -0.35], [-0.17, 0.3, 0.68], [-0.01, 0.13, 0.38]]}, {"site": "C5", "mean": -0.58, "tensor": [[-0.68, 0.48, 0.14], [0.42, -0.92, -0.04], [0.05, 0.04, -0.13]]}, {"site": "C6", "mean": 1.1, "tensor": [[1.09, 0.78, 0.98], [1.0, 1.4, 0.98], [0.46, 0.16, 0.8]]}, {"site": "C7", "mean": -0.26, "tensor": [[-0.26, -0.07, 0.06], [-0.32, -0.04, -0.11], [-0.44, 0.47, -0.48]]}, {"site": "C8", "mean": 0.33, "tensor": [[0.36, -0.41, 0.69], [-0.63, 0.31, -0.72], [0.25, -0.01, 0.33]]}, {"site": "C9", "mean": -0.87, "tensor": [[-0.83, -0.71, -0.47], [-0.86, -1.17, -0.39], [-0.1, 0.03, -0.61]]}, {"site": "C10", "mean": 0.87, "tensor": [[0.43, 0.23, 0.18], [0, 0.39, -0.54], [0.66, 0.27, 1.78]]}, {"site": "O1", "mean": -1.39, "tensor": [[-1.01, 0.15, -0.24], [-0.03, -2.11, -0.23], [-0.34, -0.2, -1.06]]}, {"site": "O2", "mean": -1.28, "tensor": [[-0.81, -0.1, -0.15], [0.04, -0.79, 0.46], [-0.31, -0.03, -2.23]]}, {"site": "O3", "mean": -1.55, "tensor": [[-1.74, 0.44, -0.72], [0.84, -1.56, 0.54], [-0.69, 0.37, -1.35]]}, {"site": "N", "mean": -0.77, "tensor": [[-0.79, -0.22, -0.87], [-0.54, -0.68, -0.82], [-0.19, 0.11, -0.85]]}, {"site": "H1", "mean": 0.03, "tensor": [[-0.02, -0.18, 0.04], [-0.14, 0.05, -0.08], [0, -0.14, 0.06]]}, {"site": "H2", "mean": 0.02, "tensor": [[0.14, -0.02, 0.07], [-0.04, -0.04, 0.01], [0.09, 0.08, -0.03]]}, {"site": "H3", "mean": 0.1, "tensor": [[0.05, 0.06, -0.05], [0.08, 0.13, -0.01], [-0.03, -0.01, 0.12]]}, {"site": "H4", "mean": -0.01, "tensor": [[-0.02, 0.07, -0.06], [0.04, 0.06, 0.12], [-0.06, 0.1, -0.06]]}, {"site": "H5", "mean": 0.05, "tensor": [[0.04, 0.18, -0.06], [0.15, 0.02, 0.1], [-0.03, 0.08, 0.09]]}, {"site": "H6", "mean": 0.07, "tensor": [[0.21, 0.04, -0.09], [0.11, 0.09, -0.01], [-0.05, 0, -0.1]]}, {"site": "H7", "mean": 0.45, "tensor": [[0.42, 0.1, -0.03], [0.1, 0.51, -0.07], [-0.05, -0.08, 0.42]]}, {"site": "H8", "mean": 0.09, "tensor": [[0.13, -0.02, 0.03], [-0.03, 0.04, 0.1], [-0.01, 0.09, 0.1]]}, {"site": "H9", "mean": 0.1, "tensor": [[0.18, 0.08, 0.01], [0.08, 0.06, -0.12], [-0.03, -0.08, 0.04]]}, {"site": "H10", "mean": 0.07, "tensor": [[0.12, 0.04, 0], [0.06, 0.06, -0.1], [-0.04, -0.12, 0.02]]}], "infrared_active_frequencies_cm-1": [36, 51, 63, 73, 80, 80, 95, 109, 115, 131, 132, 146, 148, 156, 164, 173, 178, 190, 206, 217, 228, 249, 263, 270, 278, 285, 288, 323, 329, 361, 363, 370, 371, 420, 438, 447, 451, 453, 462, 481, 485, 491, 506, 510, 523, 549, 552, 570, 571, 583, 585, 654, 655, 664, 665, 750, 752, 766, 767, 773, 776, 793, 793, 857, 860, 873, 873, 897, 898, 915, 915, 921, 922, 956, 960, 992, 994, 1026, 1029, 1040, 1042, 1053, 1058, 1108, 1109, 1133, 1135, 1151, 1153, 1165, 1176, 1231, 1232, 1253, 1256, 1276, 1280, 1312, 1316, 1336, 1341, 1374, 1375, 1379, 1380, 1396, 1396, 1415, 1419, 1420, 1424, 1475, 1477, 1490, 1491, 1495, 1495, 1542, 1546, 1547, 1551, 1636, 1637, 1641, 1645, 1672, 1676, 3013, 3014, 3031, 3031, 3100, 3100, 3128, 3128, 3130, 3130, 3150, 3151, 3162, 3162, 3169, 3169, 3184, 3184, 3191, 3192], "permittivity_that_each_adds": [0.01, 0.02, 0.04, 0.0, 0.01, 0.0, 0.0, 0.0, 0.03, 0.0, 0.04, 0.01, 0.0, 0.02, 0.0, 0.0, 0.01, 0.0, 0.02, 0.02, 0.0, 0.02, 0.03, 0.0, 0.0, 0.01, 0.0, 0.01, 0.0, 0.0, 0.0, 0.0, 0.01, 0.03, 0.02, 0.02, 0.05, 0.0, 0.01, 0.01, 0.01, 0.01, 0.02, 0.0, 0.07, 0.0, 0.0, 0.0, 0.02, 0.01, 0.0, 0.0, 0.0, 0.0, 0.01, 0.01, 0.0, 0.0, 0.0, 0.0, 0.0, 0.0, 0.0, 0.0, 0.0, 0.0, 0.0, 0.0, 0.0, 0.0, 0.0, 0.0, 0.0, 0.0, 0.0, 0.0, 0.0, 0.0, 0.0, 0.0, 0.0, 0.0, 0.0, 0.0, 0.0, 0.0, 0.0, 0.0, 0.0, 0.0, 0.0, 0.0, 0.0, 0.01, 0.0, 0.0, 0.0, 0.0, 0.0, 0.01, 0.0, 0.0, 0.0, 0.0, 0.0, 0.0, 0.0, 0.02, 0.0, 0.0, 0.0, 0.0, 0.0, 0.0, 0.0, 0.0, 0.0, 0.01, 0.01, 0.0, 0.01, 0.01, 0.0, 0.01, 0.01, 0.01, 0.01, 0.0, 0.0, 0.0, 0.0, 0.0, 0.0, 0.0, 0.0, 0.0, 0.0, 0.0, 0.0, 0.0, 0.0, 0.0, 0.0, 0.0, 0.0, 0.0, 0.0], "other_optical_frequencies_cm-1": [], "highest_polar_longitudinal_frequency_cm-1": 3192}, "ground_state": {"method": "r²SCAN+rVV10", "program": "dft", "energy_above_hull_meV_per_atom": 158, "magnetic_order": "none"}, "notes_on_the_results": {"notes": ["Light that passes straight through the layers has indices of 1.658 and 1.741, which differ by 0.083.", "For a field straight across the layers the static permittivity is 3.62. Of the 0.83 that the ions add to the mean permittivity, 0.07 comes from the vibration at 523 cm⁻¹ (kinetic energy 46% Li, 22% C and 17% O). The polar vibrations' mean frequency, weighted by what each adds and taken over inverse squares, is 190 cm⁻¹. That leaves out those under 63 cm⁻¹, which together add only 0.03.", "The lowest optical vibration's kinetic energy is 77% C, and the highest one's 92% H.", "The lowest vibration at Γ, at 36 cm⁻¹, is too near zero to tell whether the crystal would distort.", "The remaining notes are on the crystal's structure and ground state.", "Its volume ends 5% smaller than in the measured structure from which it began. The calculation leaves out thermal and zero-point expansion."], "on_the_method": {"known_error": "In our tests against measurements, in r²SCAN, electronic permittivities of main-group and closed-shell compounds were typically 4% too high (65 crystals), and static ones under 20 were 4% off (85, mostly measured at room temperature), but no tested crystal was molecular or hydrogen-bonded."}}, "run_times": {"this_property": ["r²SCAN+rVV10 finite-difference Γ-point phonons with their ground state (50 atoms, 36 k-points): 24 min on 16 vCPUs (Intel Xeon).", "r²SCAN DFPT permittivity and Born charges with their ground state (50 atoms, 36 k-points, further k-points of its own for the field's response): 29 s on 16 vCPUs (Intel Xeon).", "Together these used 6.4 vCPU-hours."]}}